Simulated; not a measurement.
{"formula": "K3CdPu2O9", "space_group": "P-3m1", "property": "relaxed structure and formation energy", "method": {"name": "r²SCAN", "program": "dft", "known_error": "On compounds of Pa to Cm in our tests, with or without rVV10, it missed over 50 measured formation enthalpies by 0.07 to 0.08 eV per atom and 147 volumes by 2.2% on average."}, "notes": ["A learned potential took the relaxation's first steps, and DFT finished it. No distortion of lower symmetry was looked for, except any that an order of spins or orbitals brings, so the crystal may be unstable against one.", "The values with spin–orbit coupling rest on a further run, with no atom moved and the spins started along c. All the others leave it out. With Pa to Cm we haven't tested the coupling's effect on the formation energy against measurement, and it can differ much between functionals and between programs.", "The hull is built from a list of measured and predicted phases of these elements, in the same method. Most of those were relaxed by a learned potential and then loosely by DFT, which in a few left the potential's cell as it was.", "In our tests the cohesive energies of Th to Cm missed by up to 1 eV per atom.", "The density takes Pu's mass number as 244.", "A label such as K1 counts that element's sites, in the structure's order.", "The formation energy is relative to bcc K, hcp Cd, distorted δ-Pu (not its usual form, antiferromagnetic in r²SCAN, unlike the real metal) and O₂ molecules.", "Our list of phases has no other structure of this formula, so none was compared.", "A partly filled 5f shell has several states in r²SCAN, and a calculation can end in one that is up to 0.1 eV per atom above the lowest, with another gap and another ranking of the magnetic orders.", "The moments on plutonium are the spins alone, without the orbital moment, which opposes the spin and is usually as large or larger. The real moments on plutonium, and their order, may be quite different, or they may vanish.", "Plutonium has no stable isotope, so this crystal is radioactive.", "With spin–orbit coupling a gap in r²SCAN is usually too narrow, so it needn't be nearer the real one than the gap without.", "r²SCAN can choose the wrong magnetic order, or give one to a crystal that really has none."], "values": {"formation_energy_eV_per_atom": -2.256, "energy_above_hull_meV_per_atom": 36, "cohesive_energy_eV_per_atom": 4.63, "band_gap_eV": 0.57, "gap_is_direct": false, "least_direct_gap_eV": 0.74, "density_g_per_cm3": 6.31, "volume_Å3_per_atom": 15.12, "magnetic_order": "ferrimagnetic", "kind_of_order_is_decided_in_this_method": true, "net_moment_μB_per_formula_unit": 1.0, "formation_energy_with_spin_orbit_eV_per_atom": -2.328, "band_gap_with_spin_orbit_eV": 0.44, "dimensions_of_bonding": 3, "is_polar": false, "nearest_neighbours_Å": {"Pu–O": 1.96, "Cd–O": 2.27, "K–O": 2.96}, "neighbours": {"K1": "12 O (6 at 2.97 and 6 at 2.99 Å) [KO₁₂ cuboctahedron]", "K2": "12 O (3 at 2.96, 6 at 2.99 and 3 at 3.06 Å) [KO₁₂ cuboctahedron]", "Cd": "6 O at 2.27 Å [CdO₆ octahedron]", "Pu": "6 O (3 at 1.96 and 3 at 2.12 Å) [PuO₆ octahedron]", "O1": "2 Pu at 2.12 Å (180° apart) and 4 K (2 at 2.99 and 2 at 3.06 Å)", "O2": "1 Pu at 1.96 Å, 1 Cd at 2.27 Å and 4 K (1 at 2.96, 1 at 2.97 and 2 at 2.99 Å)"}, "shortest_distances_of_other_pairs_Å": {"K–Pu": 3.59, "K–Cd": 3.63}, "lowest_mixture_of_other_formulas": [{"formula": "K5Pu3O12", "space_group": "P-62m", "share_of_atoms": 0.667, "formation_energy_eV_per_atom": -2.46, "structure_is_from": "Alexandria"}, {"formula": "K2Pu2O7", "space_group": "P-1", "share_of_atoms": 0.183, "formation_energy_eV_per_atom": -2.639, "structure_is_by_analogy": true}, {"formula": "CdO", "space_group": "Fm-3m", "share_of_atoms": 0.133, "formation_energy_eV_per_atom": -1.257, "structure_is_from": "the Materials Project"}, {"formula": "O2", "space_group": "C2/m", "share_of_atoms": 0.017, "formation_energy_eV_per_atom": -0.028, "structure_is_from": "the Materials Project"}], "energy_above_that_mixture_meV_per_atom": 36}, "structure": {"cell": {"a": 5.972, "c": 7.346}, "sites": [["K", "1a", 0, 0, 0], ["K", "2d", "1/3", "2/3", 0.3446], ["Cd", "1b", 0, 0, 0.5], ["Pu", "2d", "1/3", "2/3", 0.8329], ["O", "3e", 0.5, 0, 0], ["O", "6i", 0.1774, 0.8226, 0.6819]], "relaxed_in": "r²SCAN", "before_relaxation": {"source": "a calculated one from the Alexandria database", "space_group": "P-3m1", "cell": {"a": 6.039, "c": 7.446}, "sites": [["K", "1a", 0, 0, 0], ["K", "2d", "1/3", "2/3", 0.3454], ["Cd", "1b", 0, 0, 0.5], ["Pu", "2d", "1/3", "2/3", 0.8357], ["O", "3e", 0.5, 0, 0], ["O", "6i", 0.178, 0.822, 0.6843]]}}, "notes_on_the_results": {"notes": ["Through its 6 O, Cd shares corners with 6 Pu. Through its 6 O, Pu shares corners with 3 Cd and 3 Pu (Pu–O–Pu 180°). That count leaves out K.", "A distortion to a lower symmetry strains the crystal by up to 0.3% and shifts atoms by up to 0.06 Å, which is averaged out in the structure that is given. Before that averaging, half of Pu has 6 O at 1.96 to 2.19 Å and half has 6 O (3 at 1.95, 1 at 2.05 and 2 at 2.07 Å).", "The band gap is indirect, from M to A. Both edges of the gap belong to the majority spin. The least direct gap within one spin lies at a point near k = (0, 0.29, 0.23). r²SCAN puts the filled 5f levels of plutonium too high and the empty ones too low, so the real gap may be much wider than r²SCAN's, as it was by 1.5 to 2 eV in our tests of three dioxides. Here k is in the reciprocal axes of the conventional cell.", "Spin–orbit coupling changes the gap by at most a third, and on average narrows the direct gaps by under a third of the least one, so the bands are taken not to be inverted by it."]}, "run_times": {"relaxation_and_ground_state": ["The learned potential PET-OMat, first guess at the structure, which DFT may not use (15 atoms): 8 s on 4 vCPUs (AMD EPYC).", "r²SCAN single point, 5 runs (15 atoms): from 19 s (144 k-points, light settings) to 2.8 min (144 k-points, spin-polarised, light settings) on 4 vCPUs (Intel Xeon), summing to 5.0 min.", "r²SCAN single point, 47 runs (spin-polarised): from 17 s to 3.5 min (both of those: 30 atoms, 72 k-points, light settings) on 16 vCPUs, summing to 53 min.", "r²SCAN relaxation, 5 runs (spin-polarised): from 2.0 min (15 atoms, 240 k-points, 6 steps) to 6.9 min (15 atoms, 90 k-points, 13 steps) on 16 vCPUs, summing to 17 min.", "r²SCAN single point with band energies, 4 runs (15 atoms, spin-polarised): from 33 s (64 k-points, bands at 14 k-points) to 2.3 min (180 k-points, bands at 170 k-points) on 16 vCPUs (Intel Xeon), summing to 4.7 min.", "r²SCAN+SOC single point with band energies, 2 runs (15 atoms, 64 k-points): 2.6 min (bands at 14 k-points) and 11 min (with a search for the band edges over many further k-points) on 16 vCPUs (Intel Xeon).", "Together these used 24 vCPU-hours."]}}